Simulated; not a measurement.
{"formula": "CaYAuTe3", "space_group": "Cmcm", "property": "electric field gradients and quadrupole couplings", "method": {"name": "r²SCAN+rVV10", "program": "dft", "known_error": "These runs use's own PAW data, which differ from the ground state's."}, "notes": ["The gradients are for atoms at rest. Vzz is the tensor's principal value of largest size. A coupling is the size of eQVzz/h, for the isotope's tabulated quadrupole moment Q (Stone, IAEA, INDC(NDS)-0833, 2021). A site's number counts its element's sites in the structure's order.", "Spin–orbit coupling is left out, which can move the gradients at and beside Au and Te. In our tests it moved some heavy elements' by next to nothing, and Bi's in Bi₂Se₃ by over half.", "The remaining notes are on the crystal's structure and ground state.", "Without spin–orbit coupling, a narrow gap in r²SCAN+rVV10 of a compound of Sb, Te, Hg or Tl can be too wide as well as too narrow.", "With spin–orbit coupling a gap in r²SCAN+rVV10 is usually too narrow, so it needn't be nearer the real one than the gap without."], "caution": "Some of these results are doubtful; see the notes after them.", "structure": {"cell": {"a": 4.254, "b": 14.389, "c": 11.301}, "sites": [["Ca", "4c", 0, 0.2287, 0.25], ["Y", "4a", 0, 0, 0], ["Au", "4c", 0, 0.5304, 0.25], ["Te", "4c", 0, 0.9028, 0.25], ["Te", "8f", 0, 0.3523, 0.5593]], "relaxed_in": "r²SCAN+rVV10", "starting_structure": "a calculated one from the Alexandria database"}, "values": {"sites": {"Ca": {"Vzz_1e21_V_per_m2": -1.01, "asymmetry": 0.32, "isotope": "43Ca", "quadrupole_coupling_size_MHz": 0.997, "highest_NQR_line_MHz": 0.211}, "Y": {"Vzz_1e21_V_per_m2": 2.5, "asymmetry": 0.91}, "Au": {"Vzz_1e21_V_per_m2": 7.86, "asymmetry": 0.6, "Vzz_axis": "along a", "isotope": "197Au", "quadrupole_coupling_size_MHz": 104, "highest_NQR_line_MHz": 55.0}, "Te1": {"Vzz_1e21_V_per_m2": -19.1, "asymmetry": 0.17}, "Te2": {"Vzz_1e21_V_per_m2": 26.4, "asymmetry": 0.09}}}, "ground_state": {"method": "r²SCAN+rVV10", "program": "dft", "energy_above_hull_meV_per_atom": 51, "magnetic_order": "none"}, "notes_on_the_results": {"notes": ["By Löwdin's projections in the DFT code, Au's d orbitals hold 9.76 electrons, and dxy + dx²−y² − (dxz + dyz)/2 − dz² is −0.02, with z along the axis of Vzz. These counts move charge from anions to cations, so they compare only between sites with like neighbours, and to about 0.03 electron. A positive imbalance makes Vzz more positive, but uneven p orbitals, which aren't counted, often outweigh it.", "The gradient at Au is less sure than the known error says. Those of linear gold(I) were 11 to 38% too small, and those of square-planar gold(III) up to 1.9 mm/s off, most of all where the measured one is near zero.", "Where the asymmetry is near 1, Vzz's sign and axis say little."]}, "run_times": {"this_property": ["r²SCAN+rVV10 single point with electric field gradients (12 atoms, 108 k-points): 41 s on 4 vCPUs (Intel Xeon).", "r²SCAN+rVV10 single point (12 atoms, 108 k-points): 25 s on 4 vCPUs (AMD EPYC).", "Together these used 4.4 vCPU-minutes."]}}